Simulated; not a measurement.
{"film": "amorphous Ga–Zn oxide (Ga:Zn = 1:2)", "defect": "one added H", "series": "Added H atoms in amorphous Ga–Zn oxide (Ga:Zn = 1:2), from site to site", "method": "Plane-wave PAW DFT in our DFT code, at the one k-point (¼, ¼, ¼) and at the film's own fixed lattice. r²SCAN found the structures, with the middle of a smooth cutoff at 330 eV in the searches and then at 540 eV. HSE06, DD-PBE0 and HISS are single points at those structures, at 510 eV. DD-PBE0 has 1/ε∞ = 0.302 of exact exchange, by the film's calculated ε∞, and HISS is a double range-separated hybrid. An even number of electrons was relaxed without spin, and then tested for a lower magnetic state in r²SCAN, but in the hybrids only at saddles with a narrow gap. \"HSE06, relaxed\" is no single point, but has each structure converged again in HSE06. At each charge DFT relaxed starting structures about the site, and for a full shell that stayed there a learned potential proposed more. The lowest form at the site was taken, which needn't be the lowest in the cell. Where hops were searched, it then settled, step by step, into any lower minimum that it reaches with its electrons kept, either over less than 0.2 eV or, if that minimum is no hop away, by a way no higher than its lowest hop. Values are for the settled form unless they say otherwise. H was searched throughout one sphere, of radius 3.5 Å about an O, so its forms lie at different places. At +1 it's a hydroxyl. At −1 it was searched as H⁻ on metal, and separately as a hydroxyl beside two electrons that metals trap within 4.2 Å of the H, and a level takes the lower of those in each method unless it says otherwise. That second search mostly began by drawing two metals together as the O between them made way. It had no learned potential, hops or settling, so how fast its form arises is unknown, and charge 0 wasn't started from it. A formation energy has the Fermi level at the conduction edge, counts O from ½O₂ and H from ½H₂ at rest, and has Kumagai and Oba's correction for a charge's images. A level (q/q′) is the Fermi level at which those charges tie. Levels are counted from the same method's conduction edge in the perfect cell, with its atoms at rest, so a negative one is in the gap and a positive one in the band. That edge is at Γ, from a 2×2×2 mesh. Electrons that spread over more than a quarter of the atoms are the band's, and give no value. Atoms' shares and charges, lengths and harmonic wavenumbers are r²SCAN's. A free energy adds the ideal gas and three modes for each atom that comes or goes, and no other change in the film's vibrations or edges. To see whether the glass itself had relaxed, each full shell's form was undone, with any missing O put back in the best of up to 25 holes. A form one hop away wasn't, and may include such a gain. It's the end of one of the lowest few hops, and others may end lower. In, Ga and Zn count as bonded to O within 2.65, 2.35 and 2.5 Å, and to H within 2.45, 2.2 and 2.25. A bond to O is broken or made if it passes that by 0.15 Å on both sides. Coordinates are in Å from the O, the vacant site, the H or the middle of two H.", "film's_making": "The film is modelled by 7 cubic, periodic and stoichiometric cells of 156 atoms, with no surface and no hydrogen of their own. A learned potential cooled each from a melt, at 30 K/ps from 1,900 to 700 K, at no pressure. Most compositions were cooled more slowly, but those like this one then tend to crystallise. 1 more of this film's cells was dropped for beginning to crystallise. r²SCAN relaxed the cells to zero pressure, though a cube keeps a shear stress of about 1 GPa, and aged them: it put a vacancy (neutral, and +2) or a proton at each O, or a hydride beside each metal atom, relaxed, undid that and relaxed again, and kept any form that was over 0.04 eV lower with no O–O or metal–metal bond. A wider search can still find lower ones. A sputtered or ALD film isn't made so, and its structure may differ.", "known_errors": "At 34 sites r²SCAN's search was repeated with twice the effort and another seed. Of their 60 forms, 49 kept their energy within 0.05 eV. Seven came out lower, by up to 0.4 eV (about 30% of r²SCAN's gap), and four higher, by up to 0.75. Forms in five compositions were relaxed again in cells eight times as large, in r²SCAN at the lower cutoff and with no new search. Some bare vacancies then gave their electrons to the band, and fell by 0.4 to 1.5 eV (30% of r²SCAN's gap or more), so the small cell can hold forms that a film wouldn't. They were all three neutral ones whose filled level lay within 0.3 eV of the conduction edge, three of 13 from there to 0.7, and seven of nine at +1 within 0.6, but none of 13 deeper forms. With electrons kept at the defect, 39 levels moved by 0.05 eV (root mean square; 4% of that gap), and 81 formation energies by 0.06, but 20 others, in which more than five atoms move over 0.5 Å, by 0.18 (15%). At the same structures, 16 r²SCAN levels differed in VASP by 0.04 eV, and 40 formation energies by 0.07 (root mean squares; 3 and 5% of the gap). From each method's conduction edge, 29 levels lay on average 0.57 eV higher in r²SCAN than in the RPA with G₀W₀'s edge, and 0.40 higher in HSE06 (19 and 14% of G₀W₀'s gap). DD-PBE0's and HISS's differed from the RPA's by 2 and 5% of it (root mean squares), though their gaps are 17% wider. Those tests were made before the hydroxyl was searched at −1. With about twice the starts its energy stayed within 0.05 eV at 17 of 24 sites, fell at six, by up to 0.3 eV (about 25% of r²SCAN's gap), and rose at one, by 0.4. A site then also starts from the whole cell's other minima, which lowered about one in eight, by a median of 0.3 eV and up to 1.2. Others may be missed by as much. In cells eight times as large, 20 forms with two electrons trapped beside one H were relaxed again too. Five of the nine whose filled level lay over r²SCAN's conduction edge or within 0.3 eV of it gave them to the band, but none of 11 deeper ones. With their electrons kept, their levels moved by 0.05 eV (root mean square; 3% of r²SCAN's gap). With the hydroxyl, 13 r²SCAN levels differed in VASP by 0.02 eV (2% of the gap), and 11 lay on average 0.57 eV over the RPA's, HSE06's 0.36 over, DD-PBE0's 0.04 under and HISS's 0.06 over (19, 12, 1 and 2% of G₀W₀'s gap). The correction for images puts its whole charge at the H, which by a model of two point charges lowers its level by about 0.02 eV.", "lab_check": "We found no measured thermodynamic level or formation energy of this defect in an amorphous film, so those and their trends with composition are unchecked. r²SCAN and HSE06 make H a shallow donor in crystalline ZnO, In₂O₃ and β-Ga₂O₃, as H or muonium is observed to be, while DD-PBE0 and HISS put its (+1/−1) level 0.3 eV under β-Ga₂O₃'s conduction edge. In dense amorphous InGaZnO₄ each method makes the lowest H⁺ stabler than the lowest H⁻ up to the conduction edge, in all eight cells, and in HSE06 no neutral atom was stable at any of 58 sites, as measured carriers and muons imply. A hydroxyl beside two trapped electrons, which was searched after that check, is stabler than the cell's lowest H⁺ at the edge in one of them in DD-PBE0 and HISS, and in none in r²SCAN or HSE06. With no bar set, H⁻'s filled level there (at the 50 or so sites where it stood out from the valence band) was on average 27% shallower in HSE06 than a measured state that grows with H but may be OH's, and 3 to 6% deeper in HISS and DD-PBE0. Five of hydrogen's harmonic wavenumbers in crystalline ZnO and In₂O₃ were 5.3% from measured ones in r²SCAN (root mean square, with the stretches' anharmonicity taken out), which just misses our bar of 5%. HSE06's gap of amorphous InGaZnO₄ is 21% under measured ones, and DD-PBE0's and HISS's are 8 to 9% over.", "cell": {"atoms": "Ga24 Zn48 O84", "side_Å": 12.67, "film's_density_g/cm³": 5.14}, "site": "cell 5, site 138, an O that was chosen at random, apart from its cell's others", "cell's_gap_eV": {"r²SCAN": 1.56, "HSE06": 2.77, "DD-PBE0": 3.98, "HISS": 3.66, "HSE06, relaxed": 2.79}, "calculated_static_permittivity_in_the_correction": 10.6, "charges": [{"charge": "+1", "starting_structures": "60, of which 14 went to another place or bonding", "hydrogen_is": "a hydroxyl", "hydrogen": [{"nearest_O_Å": 0.973, "next_O_Å": 2.33, "between_those_O_Å": 3.07, "nearest_O's_metals": "Zn at 1.97 Å (4 O), Zn at 2.07 Å (4 O), Zn at 2.08 Å (4 O)", "Bader_charge_e": 0.59}], "from_the_chosen_site_Å": 3.26, "film's_change": {"furthest_move": "Zn by 0.80 Å", "move_over_0.5_Å": "2 Zn and 1 O", "bonds_broken": "2 Zn–O", "bonds_made": "2 Zn–O"}, "atoms_within_3.5_Å_xyz": "H 0.00 0.00 0.00; O 0.72 -0.12 0.64; O -2.28 -0.46 0.10; Zn 0.07 1.06 2.22; Zn 2.37 0.78 0.02; Zn 0.28 -1.90 1.60; O -0.96 1.65 -1.63; Zn -2.39 1.44 -0.22; Zn -0.90 -0.12 -2.66; O -1.65 1.73 1.58; O -0.76 -1.89 -2.04; Ga -2.02 -2.09 -0.68; O -0.61 -0.77 2.92; Zn -2.34 -0.27 1.99; O 2.19 1.89 -1.56; O -1.19 -2.99 0.69; Ga 0.58 2.34 -2.44", "H's_wavenumbers_cm⁻¹": [3626, 840, 798], "formation_energy_eV": {"r²SCAN": -0.3, "HSE06": -0.06, "DD-PBE0": 0.39, "HISS": 0.17, "HSE06, relaxed": -0.05}, "of_which_the_images'_correction_in_r²SCAN_eV": 0.14}, {"charge": "0", "searched_without": "any start from the hydroxyl beside trapped electrons, which with one electron may be a form too, and the lowest", "starting_structures": "2, of which 2 gave electrons to the conduction band", "no_form": "r²SCAN found none here, and the hybrids weren't tried."}, {"charge": "−1", "searched_as": "H⁻ on metal", "starting_structures": "45, of which 7 went to another place or bonding and 1 gave electrons to the conduction band", "hydrogen_is": "H on metal", "hydrogen": [{"nearest_O_Å": 2.562, "its_metals": "Zn at 1.55 Å (3 O)", "Bader_charge_e": -0.38}], "from_the_chosen_site_Å": 2.64, "film's_change": {"furthest_move": "Zn by 0.78 Å", "move_over_0.5_Å": "1 Zn", "bonds_broken": "1 Zn–O"}, "atoms_within_3.5_Å_xyz": "H 0.00 0.00 0.00; Zn -0.26 0.66 1.38; O -0.38 -2.41 -0.77; O -0.43 2.71 0.37; Ga 0.65 -1.80 -2.15; Zn -0.52 1.15 -2.73; O 1.37 0.76 2.63; O 1.24 1.90 -2.18; Zn 1.32 2.84 -0.52; O -1.69 0.55 2.67; O 2.36 -1.23 -1.81; O -2.16 1.54 -1.90; Ga -2.23 -2.53 -0.61; O 0.17 -0.50 -3.39", "H's_wavenumbers_cm⁻¹": [1764, 567, 392], "highest_filled_Kohn–Sham_level_with_over_8%_on_H,_where_near_or_over_the_valence_edge_eV": {"r²SCAN": -1.18, "HSE06": -2.14, "DD-PBE0": -3.28, "HISS": -2.86, "HSE06, relaxed": -2.19}, "formation_energy_eV": {"r²SCAN": 0.7, "HSE06": 0.5, "DD-PBE0": 0.01, "HISS": 0.16, "HSE06, relaxed": 0.49}, "of_which_the_images'_correction_in_r²SCAN_eV": 0.15, "a_lower_form_one_hop_away": {"hop": "H moves among the metals", "barrier_in_r²SCAN_eV": 0.39, "formation_energy_eV": {"r²SCAN": 0.34, "HSE06": 0.14, "DD-PBE0": -0.35, "HISS": -0.14, "HSE06, relaxed": 0.12}}, "to_add_for_a_free_energy_eV": {"for its H, against 0.05 bar of H₂": {"100 °C": 0.28, "250 °C": 0.39}}}, {"charge": "−1", "searched_as": "a hydroxyl beside two trapped electrons", "starting_structures": "81, of which 13 gave electrons to the conduction band, 20 went to another place or bonding and 6 trapped their charge elsewhere in the film. The structure given was relaxed from a minimum of another search in this cell", "hydrogen_is": "a hydroxyl", "hydrogen": [{"nearest_O_Å": 0.968, "next_O_Å": 2.35, "between_those_O_Å": 2.7, "nearest_O's_metals": "Zn at 2.03 Å (4 O), Ga at 2.08 Å (5 O), Zn at 2.15 Å (3 O)", "Bader_charge_e": 0.56}], "trapped_electrons": {"of_the_highest_filled_level": "Zn with 3 O has 23% (and gains 0.51 e), Ga with 3 O has 20% (and gains 0.63 e)", "closest_of_those_metals": "Zn–Ga at 2.44 Å, against 3.25 in the perfect film"}, "from_the_chosen_site_Å": 2.22, "film's_change": {"furthest_move": "O by 2.03 Å", "move_over_0.5_Å": "5 O and 3 Zn", "bonds_broken": "1 Ga–O and 4 Zn–O", "bonds_made": "5 Zn–O"}, "atoms_within_3.5_Å_xyz": "H 0.00 0.00 0.00; O -0.60 0.48 -0.59; Zn 0.82 -0.09 -2.10; O 0.85 1.77 1.29; Zn -2.38 -0.29 -0.01; Ga -0.86 2.23 0.51; Zn 0.87 0.45 2.74; O 2.45 0.95 -1.42; O -2.11 -2.04 0.68; O -2.49 1.47 1.02; Ga 1.55 -2.33 -1.45; Zn 2.56 1.90 0.22; O 0.82 -3.24 0.01", "H's_wavenumbers_cm⁻¹": [3695, 863, 694], "trapped_electrons'_Kohn–Sham_level_eV": {"r²SCAN": -0.57, "HSE06": -1.22, "DD-PBE0": -2.27, "HISS": -1.72, "HSE06, relaxed": -1.24}, "formation_energy_eV": {"r²SCAN": 0.68, "HSE06": 0.47, "DD-PBE0": -0.01, "HISS": 0.22, "HSE06, relaxed": 0.45}, "of_which_the_images'_correction_in_r²SCAN_eV": 0.14, "relaxed_at_+1,_in_r²SCAN_at_the_lower_cutoff": {"over_the_form_given_at_+1_eV": 1.32, "film's_furthest_atom_from_its_first_place_Å": 1.68}}], "level_(+1/−1)_from_the_conduction_edge_eV": {"r²SCAN": 0.49, "HSE06": 0.26, "DD-PBE0": -0.2, "HISS": 0.0, "HSE06, relaxed": 0.25}, "that_level_with_each_form_at_−1_eV": {"searched as H⁻ on metal": {"r²SCAN": 0.5, "HSE06": 0.28, "DD-PBE0": -0.19, "HISS": 0.0, "HSE06, relaxed": 0.27}, "searched as a hydroxyl beside two trapped electrons": {"r²SCAN": 0.49, "HSE06": 0.26, "DD-PBE0": -0.2, "HISS": 0.03, "HSE06, relaxed": 0.25}}, "that_level_with_the_lower_forms_one_hop_away_eV": {"r²SCAN": 0.32, "HSE06": 0.1, "DD-PBE0": -0.37, "HISS": -0.15, "HSE06, relaxed": 0.09}, "stable_charge_at_the_conduction_edge,_before_any_hop": {"r²SCAN": "+1", "HSE06": "+1", "DD-PBE0": "−1", "HISS": "−1", "HSE06, relaxed": "+1"}, "those_methods_agree_on_it": false, "notes": ["In the second form at −1, the film doesn't go back once the defect is undone, but in r²SCAN stays 1.02 eV over where it began."], "note_on_the_runs": "A run of rough relaxations has up to four, with the time of all and the steps of the longest.", "run_times": ["rough r²SCAN relaxations of a search, in our DFT code, 57 runs (156 to 157 atoms): 55 to 2,693 s each on 4 vCPUs (AMD EPYC, Intel Xeon).", "relaxations with a learned potential, and not DFT, 2 runs (157 atoms): 4 to 5 s each on one shared H100.", "r²SCAN relaxation and single point, in our DFT code, 6 runs (156 to 157 atoms): 117 to 497 s each on 8 vCPUs (AMD EPYC, Intel Xeon).", "single points in HSE06, DD-PBE0, HISS, with the search for lower states, in our DFT code, 4 runs (156 to 157 atoms): 42 to 58 s each on one H100.", "HSE06 relaxation and single point, in our DFT code, 4 runs (156 to 157 atoms): 22 to 34 s each on one H100.", "r²SCAN force constants by finite differences, in our DFT code, 3 runs (157 atoms): 369 to 702 s each on 8 vCPUs (Intel Xeon).", "the molecule H₂ in each method, in our DFT code (2 atoms): 42 s on one H200.", "single points in r²SCAN, HSE06, DD-PBE0, HISS, with the search for lower states, in our DFT code (156 atoms): 116 s on one H100.", "single points in HSE06, with the search for lower states, in our DFT code (156 atoms): 42 s on one H100."]}